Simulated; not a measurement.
{"formula": "ZrCo4Sn6", "space_group": "I-42m", "property": "relaxed structure and formation energy", "method": {"name": "r²SCAN", "program": "dft", "known_error": "On magnetic metals in our tests, it missed measured formation enthalpies by 0.08 eV per atom and volumes by 2% on average. Its competing phases and elements may have used any of our builds. Put on one zero, their energies agreed within 0.13 meV per atom in nine of ten, but about one magnetic run in fifty ended in another state."}, "notes": ["A learned potential took the relaxation's first steps, and DFT finished it. No distortion of lower symmetry was looked for, except any that an order of spins or orbitals brings, so the crystal may be unstable against one.", "The values with spin–orbit coupling rest on a further run, with no atom moved and the spins started along c. All the others leave it out.", "The hull is built from a list of measured and predicted phases of these elements, in the same method. Most of those were relaxed by a learned potential and then loosely by DFT, which in a few left the potential's cell as it was.", "In our tests the cohesive energies of 22 transition metals missed by 0.4 eV per atom on average, and a compound carries its elements' errors in proportion.", "The states at the Fermi level are averaged over about 0.1 eV.", "A label such as Sn1 counts that element's sites, in the structure's order.", "The formation energy is relative to ω-Zr (lower in r²SCAN than its usual form), ferromagnetic fcc Co (lower in r²SCAN than its usual form) and grey Sn.", "Our list of phases has no other structure of this formula, so none was compared.", "r²SCAN puts the magnetic metals Cr, Fe and Co too low in energy beside many of their compounds, so one that has been made can seem unstable, most of all where that element is among its competing phases. In our tests, the formation energies of CoSb, Co₂P, Zr₂Co, HfCo₂, FeGe, FeSi and Cr₃Si lay about 0.1 to 0.2 eV per atom above measured ones, but those of Pt's alloys with Cr or Fe (CrPt₃, FePt, FePt₃ and Fe₃Pt) lay about as far below. r²SCAN puts grey tin, the reference for Sn, about 0.1 eV per atom too far below white tin, the metal (against the real difference in Mehl et al., arXiv:2010.07168). So a metal's formation energy can be about 0.1 eV too high for each Sn atom, as our fit to measured intermetallics also finds, with a wide scatter. That changes its energy above the hull only where elemental Sn is a competing phase."], "caution": "Some of these results are doubtful; see the notes after them.", "structure": {"cell": {"a": 6.578, "c": 9.327}, "sites": [["Zr", "2a", 0, 0, 0], ["Co", "8i", 0.1813, 0.1813, 0.4301], ["Sn", "4c", 0, 0.5, 0], ["Sn", "8i", 0.1646, 0.1646, 0.712]], "relaxed_in": "r²SCAN", "before_relaxation": {"source": "a calculated one from the Alexandria database", "space_group": "I-42m", "cell": {"a": 6.623, "c": 9.414}, "sites": [["Zr", "2a", 0, 0, 0], ["Co", "8i", 0.1795, 0.1795, 0.4305], ["Sn", "4c", 0, 0.5, 0], ["Sn", "8i", 0.1658, 0.1658, 0.7132]]}}, "values": {"formation_energy_eV_per_atom": -0.013, "energy_above_hull_meV_per_atom": 131, "cohesive_energy_eV_per_atom": 4.03, "band_gap_eV": 0.0, "states_at_fermi_level_per_eV_per_atom": 0.49, "unenhanced_sommerfeld_coefficient_mJ_per_K2_per_mol_of_atoms": 1.16, "density_g_per_cm3": 8.55, "volume_Å3_per_atom": 18.34, "magnetic_order": "ferromagnetic", "kind_of_order_is_decided_in_this_method": true, "net_moment_μB_per_formula_unit": 0.98, "formation_energy_with_spin_orbit_eV_per_atom": -0.012, "band_gap_with_spin_orbit_eV": 0.0, "states_at_fermi_level_with_spin_orbit_per_eV_per_atom": 0.5, "dimensions_of_bonding": 3, "is_polar": false, "nearest_neighbours_Å": {"Co–Sn": 2.49, "Zr–Co": 3.04}, "neighbours": {"Zr": "4 Co at 3.04 Å and 12 Sn (4 at 3.09, 4 at 3.29 and 4 at 3.69 Å)", "Co": "6 Sn at 2.49 to 2.64 Å, 2 Co at 2.72 Å and 1 Zr at 3.04 Å", "Sn1": "4 Co at 2.50 Å, 4 Sn at 3.15 Å and 2 Zr at 3.29 Å", "Sn2": "4 Co (1 at 2.49, 1 at 2.63 and 2 at 2.64 Å), 3 Sn (1 at 3.06 and 2 at 3.15 Å) and 2 Zr at 3.09 and 3.69 Å [6 more Sn at 3.55 to 3.64 Å]"}, "lowest_mixture_of_other_formulas": [{"formula": "Sn", "share_of_atoms": 0.455}, {"formula": "Co2ZrSn", "space_group": "Fm-3m", "share_of_atoms": 0.364, "formation_energy_eV_per_atom": -0.396, "structure_is_from": "the Materials Project"}, {"formula": "Co", "share_of_atoms": 0.182}], "energy_above_that_mixture_meV_per_atom": 131}, "notes_on_the_results": {"notes": ["DFT often gives a metal weak moments that the real one lacks, so this one's may not be real."]}, "run_times": {"relaxation_and_ground_state": ["The learned potential PET-OMat, first guess at the structure, which DFT may not use (11 atoms): 11 s on 4 vCPUs (AMD EPYC).", "r²SCAN single point, 6 runs (11 atoms): from 15 s (200 k-points, light settings) to 52 s (200 k-points, spin-polarised, light settings) on 4 vCPUs (AMD EPYC), summing to 2.7 min.", "r²SCAN single point, 4 runs (spin-polarised): from 16 s (11 atoms, 200 k-points, light settings) to 69 s (22 atoms, 108 k-points, light settings) on 16 vCPUs (AMD EPYC), summing to 2.2 min.", "r²SCAN relaxation (11 atoms, 192 k-points, spin-polarised, 6 steps): 27 s on 16 vCPUs (AMD EPYC).", "r²SCAN single point, 3 runs (22 atoms, 100 k-points, spin-polarised, light settings): 2.0 to 3.5 min each on 16 vCPUs (AMD EPYC), summing to 8.4 min.", "r²SCAN single point with band energies (11 atoms, 432 k-points, bands at 106 k-points, spin-polarised): 20 s on 16 vCPUs (AMD EPYC).", "r²SCAN single point with density of states (11 atoms, 5×5×5 k-mesh, 10×10×10 k-mesh for the density of states, spin-polarised): 22 s on 16 vCPUs (AMD EPYC).", "r²SCAN+SOC single point with density of states (11 atoms, 5×5×5 k-mesh, 10×10×10 k-mesh for the density of states): 50 s on 16 vCPUs (AMD EPYC).", "Together these used 3.6 vCPU-hours."]}}